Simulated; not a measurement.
{"formula": "C12H16Br2MnN8", "space_group": "C2/c", "property": "relaxed structure and formation energy", "method": {"name": "r²SCAN+rVV10", "program": "dft", "known_error": "On molecular and organic crystals with hydrogen in our tests, none with a Hubbard U, it put 14 formation energies 0.1 eV per atom below their measured enthalpies, and made volumes 5% too small, on average. Its competing phases and elements may have used any of our builds. Put on one zero, their energies agreed within 0.13 meV per atom in nine of ten, but about one magnetic run in fifty ended in another state."}, "notes": ["The hull is built from a list of measured and predicted phases of these elements, in the same method. Most of those were relaxed by a learned potential and then loosely by DFT, which in a few left the potential's cell as it was.", "In our tests the cohesive energies of 22 transition metals missed by 0.4 eV per atom on average, and a compound carries its elements' errors in proportion.", "The formation energy leaves out zero-point energy, which matters with so much hydrogen, and in our tests those of compounds rich in N–H bonds lay 0.06 to 0.19 eV per atom below their measured enthalpies.", "The cohesive energy is relative to free atoms, and not to free molecules.", "An organic compound can lie far above the hull and still keep, since its bonds change only over high barriers.", "The groups are judged by their atoms' distances, and leave out bonds to metals.", "A label such as C1 counts that element's sites, in the structure's order.", "Our list of phases has no other structure of this formula, so none was compared.", "Without a U, the gap in r²SCAN+rVV10 of a compound with moments on an open d shell can be several times too narrow.", "r²SCAN+rVV10 can choose the wrong magnetic order, or give one to a crystal that really has none."], "caution": "Some of these results are doubtful; see the notes after them.", "structure": {"cell": {"a": 14.191, "b": 9.292, "c": 14.403, "beta": 119.65}, "sites": [["Mn", "4a", 0, 0, 0], ["C", "8f", 0.0463, 0.323, 0.4392], ["C", "8f", 0.0981, 0.3911, 0.3901], ["C", "8f", 0.1463, 0.2808, 0.364], ["C", "8f", 0.178, 0.445, 0.7082], ["C", "8f", 0.2289, 0.46, 0.1733], ["C", "8f", 0.2462, 0.081, 0.1845], ["N", "8f", 0.0613, 0.1807, 0.4433], ["N", "8f", 0.1222, 0.1581, 0.397], ["N", "8f", 0.1549, 0.0074, 0.1552], ["N", "8f", 0.1718, 0.0654, 0.7428], ["H", "8f", -0.0017, 0.3676, 0.4713], ["H", "8f", 0.0989, 0.5045, 0.3746], ["H", "8f", 0.0976, 0.4005, 0.6632], ["H", "8f", 0.1108, 0.1272, 0.7392], ["H", "8f", 0.1425, 0.0551, 0.3914], ["H", "8f", 0.1948, 0.2801, 0.3254], ["H", "8f", 0.2029, 0.4087, 0.097], ["H", "8f", 0.2471, 0.3527, 0.8735], ["Br", "8f", 0.081, 0.1902, 0.9128]], "relaxed_in": "r²SCAN+rVV10", "before_relaxation": {"source": "a measured one from the Crystallography Open Database", "space_group": "C2/c", "cell": {"a": 14.43, "b": 9.442, "c": 14.725, "beta": 118.86}, "sites": [["Mn", "4a", 0, 0, 0], ["C", "8f", 0.0476, 0.3211, 0.4447], ["C", "8f", 0.0982, 0.3902, 0.3968], ["C", "8f", 0.1418, 0.2841, 0.3657], ["C", "8f", 0.1836, 0.4424, 0.7186], ["C", "8f", 0.2319, 0.4651, 0.1809], ["C", "8f", 0.2415, 0.082, 0.1777], ["N", "8f", 0.0596, 0.1816, 0.4446], ["N", "8f", 0.1167, 0.1615, 0.3954], ["N", "8f", 0.1532, 0.0081, 0.1524], ["N", "8f", 0.1709, 0.0611, 0.7395], ["H", "8f", 0.0095, 0.3679, 0.4735], ["H", "8f", 0.1017, 0.4893, 0.3877], ["H", "8f", 0.1143, 0.4039, 0.6818], ["H", "8f", 0.1243, 0.1168, 0.7439], ["H", "8f", 0.1356, 0.0776, 0.384], ["H", "8f", 0.1817, 0.295, 0.3303], ["H", "8f", 0.2023, 0.4277, 0.1127], ["H", "8f", 0.2481, 0.3576, 0.8682], ["Br", "8f", 0.0818, 0.1853, 0.913]]}}, "values": {"formation_energy_eV_per_atom": -0.111, "energy_above_hull_meV_per_atom": 218, "cohesive_energy_eV_per_atom": 4.59, "band_gap_eV": 2.65, "gap_is_direct": false, "least_direct_gap_eV": 3.3, "density_g_per_cm3": 1.96, "volume_Å3_per_atom": 10.58, "magnetic_order": "ferromagnetic", "kind_of_order_is_decided_in_this_method": false, "net_moment_μB_per_formula_unit": 5.0, "covalent_groups_of_non_metals_per_formula_unit": {"C3H4N2": 4}, "dimensions_of_bonding": 0, "is_polar": false, "nearest_neighbours_Å": {"N–H": 1.01, "C–H": 1.08, "C–N": 1.33, "Mn–N": 2.22, "H–Br": 2.51}, "neighbours": {"Mn": "4 N (2 at 2.22 and 2 at 2.23 Å) and 2 Br at 2.73 Å [MnN₄Br₂ octahedron]", "C1, C3, C5 and C6": "1 H at 1.08 Å, 1 N at 1.33 to 1.35 Å and 1 C at 1.38 to 1.40 Å (N–C–C 107 to 111°)", "C2 and C4": "1 H at 1.08 Å and 2 C at 1.38 to 1.40 Å (C–C–C 105°)", "N1 and N3": "1 C at 1.33 to 1.34 Å, 1 N at 1.34 Å (C–N–N 105°) and 1 Mn at 2.22 to 2.23 Å", "N2 and N4": "1 H at 1.01 to 1.02 Å, 1 C at 1.34 to 1.35 Å and 1 N at 1.34 Å (C–N–N 112°)", "H1, H2, H3, H6, H7 and H8": "1 C at 1.08 Å", "H4 and H5": "1 N at 1.01 to 1.02 Å, facing 1 Br at 2.51 to 2.58 Å (N–H···Br 133 to 136°)", "Br": "2 H at 2.51 and 2.58 Å (bonded to other atoms) and 1 Mn at 2.73 Å"}, "lowest_mixture_of_other_formulas": [{"formula": "Mn(NH3)2Br2", "space_group": "C2/m", "share_of_atoms": 0.282, "formation_energy_eV_per_atom": -0.691, "structure_is_by_analogy": true}, {"formula": "C3H6N6", "space_group": "P2_1/c", "share_of_atoms": 0.256, "formation_energy_eV_per_atom": -0.23}, {"formula": "C", "share_of_atoms": 0.256}, {"formula": "NH3", "space_group": "P2_13", "share_of_atoms": 0.205, "formation_energy_eV_per_atom": -0.365, "structure_is_from": "the Materials Project"}], "energy_above_that_mixture_meV_per_atom": 218}, "measured": ["Measured at 173 K: a = 14.430 Å, b = 9.442 Å, c = 14.725 Å and β = 118.86° (Ruth et al., Acta Crystallographica C, 2007; COD 2016301). The relaxed volume is 6.1% smaller. In the measured cell, the relaxed fractional coordinates put every atom but H within 0.14 Å of its measured place, and every H within 0.30 Å. A measured place of H is often rough, above all where it was found with X-rays, which hardly see H and put it too near the atom that it is bonded to."], "notes_on_the_results": {"notes": ["DFT reaches this structure both by itself and after a learned potential has taken the relaxation's first steps. No distortion of lower symmetry was looked for, except any that an order of spins or orbitals brings, so the crystal may be unstable against one.", "Its volume ends 6% smaller than in the measured structure from which it began. The calculation leaves out thermal and zero-point expansion.", "The strongest bonds, judged by their lengths, form separate MnC₁₂N₈H₁₆Br₂ groups, and the shortest contact between those is H–H at 2.42 Å. Between atoms other than H it is C–N at 3.32 Å.", "The formation energy is relative to antiferromagnetic δ-Mn (lower in r²SCAN+rVV10 than its usual form), graphite, N₂ molecules, H₂ molecules and solid Br₂.", "The magnetic order is undecided, since the lowest states are too close to rank with confidence. The spins lie 7.2 Å or more apart and hardly couple, so they would be paramagnetic at all but the lowest temperatures.", "The gap depends on the order: in r²SCAN+rVV10 and on the same k-points, another state, with opposed spins and no net moment, has a gap that is 0.08 eV wider.", "The band gap runs from the top of the valence bands at the zone-boundary point k = (1, 0, −1) in the majority spin to the bottom of the conduction bands at the zone-boundary point k = (1, 0, −1) in the other. The least direct gap within one spin lies at a point near k = (0.33, 0, −0.42). Here k is in the reciprocal axes of the conventional cell."]}, "run_times": {"relaxation_and_ground_state": ["The learned potential PET-OMat, first guess at the structure, which DFT may not use (78 atoms): 24 s on 4 vCPUs (Intel Xeon).", "r²SCAN+rVV10 single point, 11 runs (spin-polarised): from 9 s (78 atoms, 16 k-points, light settings) to 32 s (78 atoms, 15 k-points) on 16 vCPUs, summing to 3.7 min.", "r²SCAN+rVV10 relaxation, 5 runs (78 atoms, spin-polarised): from 19 s (15 k-points, 2 steps) to 58 s (63 k-points, 2 steps) on 16 vCPUs, summing to 3.2 min.", "r²SCAN+rVV10 single point with band energies, 2 runs (78 atoms, 63 k-points, spin-polarised): 33 s (bands at 40 k-points) and 39 s (bands at 41 k-points) on 16 vCPUs (AMD EPYC).", "Together these used 2.2 vCPU-hours."]}}